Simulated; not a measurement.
{"subject": "A step of wet etching: the Ge–Si bond of GeH₂(SiH₃)–SiH₃, attacked in water by F⁻, with 2 further water molecules", "context": "The cluster is a free molecule that stands for one site of SiGe, with no lattice to hold it. The etchant is met in ammonium fluoride and buffered HF. Clusters and etchants are crossed systematically, so this needn't be a workable etch, and one step's rate isn't a film's etch rate.", "cluster_smiles": "[SiH3][GeH2:1][SiH3:2]", "etchant_smiles": "[F-:3]", "numbered_atoms": "1 is the centre, 2 leaves it, and 3 or an atom like it attacks. Protons on N, O, S and halogens are free to move, so the names are of the starting forms.", "total_charge": -1, "method": {"search": "A learned potential (OrbMol-v2), with a correction for the solvent that we fitted to DFT, searched at random for the complexes, intermediates and saddles, with protons passing directly or by way of the other molecules. It kept only paths on which the named etchant breaks the named bond, though a water may bind the centre too, and which leave the cluster's other bonds whole. So an attack by another of the molecules, on another bond or on a capping group may be faster. Most of that search ran on a quicker network that we taught to copy the potential, which then refined the lowest. All structures are closed shells, so no path by way of radicals, or of the solid's own electrons and holes, was searched.", "structures_and_vibrations": "B3LYP-D4 in PySCF, in a C-PCM continuum of water with SMD's radii (but at least 2 Å for metals), then converged the lowest candidates, followed each saddle downhill to both its ends by relaxations in short steps, and gave the vibrations, by differences of its forces. Its basis is def2-SVP on H to F, and def2-TZVP on heavier atoms without the main groups' f functions, with diffuse functions on N, chalcogens and halogens. Every structure, vibration and energy here is from DFT or beyond. ", "energies": "Final energies are single points by PySCF, in the def2-TZVPD basis with density fitting, in SMD's continuum of water at 25 °C, with SMD18's radii for Br and I and at least 2 Å for each metal. Elements past Kr have def2's scalar-relativistic core potentials, and there is no other relativity, no spin–orbit coupling and no counterpoise correction. The second continuum is C-PCM, with 1.2 times the van der Waals radii (1.32 Å for H, and at least 2.4 Å for metals) and no surface tensions. The values in a vacuum are on the same structures. There most ions with two or more negative charges don't bind their last electrons, which only the basis holds in. CCSD(T) is a composite estimate of its basis limit in a vacuum, with ωB97M-V's solvation energy added: Hartree–Fock in quadruple zeta, MP2's correlation extrapolated from triple and quadruple zeta (both by PySCF), and Psi4's DLPNO-CCSD(T) less its local MP2 in triple zeta, with its normal cut-offs, but for a tight one on pairs and looser ones on triples. The bases are jun-cc-pV(n+d)Z for H, B to F and Al to Cl, cc-pwCVnZ for the d block, and aug-cc-pwCVnZ less its highest diffuse shell for the heavier p block, with core potentials from Cu on. The d block's outer cores and the heavier p block's d shells are correlated, and other cores are frozen. On 14 small reactions of ours, the local approximation was 0.014 eV (0.6% of their mean size) from canonical CCSD(T) on average, and at most 0.04 eV (3%), and bound every complex a little too weakly.", "charges_and_bond_orders": "Charges, Wiberg's bond orders (both in intrinsic atomic orbitals) and frontier levels are ωB97M-V's in SMD. Atoms are numbered by their lines in that point's own structure, and angles are in degrees.", "free_energies": "A free energy adds to each method's energy the zero-point and thermal terms of a rigid rotor and harmonic oscillator, with Grimme's free-rotor entropy for soft modes, at 1 mol/L. Each state is the lowest arrangement that was found for it, with no symmetry number or entropy of conformers, so values are for one bond. Changes of conformer and of hydrogen bonds, the moves of protons away from an intermediate's centre or within the reactants' and products' complexes, and a metal's uptake of water are all taken to be fast.", "barriers_and_rates": "The barrier is the largest rise in free energy along the path, from the separate reactants, their complex, or any intermediate that is reached before that rise's top. B3LYP-D4, with estimated thermal terms, judges which minima off the path are so reached. But where such a minimum seemed deep enough to raise the barrier, and its way in lay within about 30 kJ/mol of that top, ωB97M-V at 25 °C settles it for all methods. Every method's barrier is along the path that is lowest by ωB97M-V, which needn't be its own lowest. Rates are Eyring's, with no tunnelling or recrossing. The continuum is that of pure water at 25 °C at every temperature, which is a rough stand-in for a hot or concentrated bath, and its own entropy is counted in the energy. Bringing molecules together costs a gas's entropy here, so a barrier from the separate reactants probably grows too fast with temperature, by roughly 15 kJ/mol in 100 K, and these rates give no reliable activation energy."}, "known_errors": "These calculations missed their check against measurements, in every method. On 31 measured rates of molecules in water, ωB97M-V's barriers are 13 kJ/mol (17%) off on average, which is over a hundredfold in rate. It orders 49 of 53 clearly different pairs of molecules' rates rightly, but its differences are about as far off as the measured ones are large. Against 19 etch rates of Si, Ge and their compounds, each taken as one site's barrier, it's 27 kJ/mol (30%) off, and orders only 16 of 21 clear pairs rightly, so it doesn't predict selectivities. Its 22 activation energies are 30 kJ/mol (51%) too low on average. No molecule tested an oxidation, fluoride's attack on Si, or any bond of Si or Ge but Si–O, and nothing tested HfO₂, ZrO₂, a low-k film or any III–V compound but AlN. For bonds of Ge, ωB97M-V rightly makes SiGe slower than Si in TMAH, but with a barrier 40 kJ/mol (46%) too high. That of Ge in H₂O₂ is 57 (83%) too high, which wrongly makes it slower than Si there, though it really etches far faster. In our own tests, three new searches in place of the one, with an earlier and less thorough way of following them up, moved 102 barriers by 4 kJ/mol (6%) on average, 13 of them by over 10, and by at most 26. Converging and vibrating the structures again in a triple-zeta basis on every atom moved 21 smaller cases' barriers by 1.2 kJ/mol (1.4%) on average, and by at most 4. The forces leave out the grid's response. Adding it, on a finer grid, moved 34 structures' free energies by 0.3 kJ/mol on average (0.4% of a typical barrier), and by at most 3.", "separate_reactants": {"about": "The zero of every level is the cluster alone at 1 mol/L, and the etchant together with its waters at 1 mol/L, each in the continuum.", "cluster": {"centre": "Ge2", "centre's_charge": 0.05, "centre's_neighbours": [{"atoms": "Ge2–Si3", "group": "SiH₃, which leaves", "length_ang": 2.391, "bond_order": 1.0, "charge": 0.44}, {"atoms": "Ge2–Si1", "group": "SiH₃", "length_ang": 2.391, "bond_order": 1.0, "charge": 0.44, "angle_from_the_leaving_atom": 111}, {"atoms": "Ge2–H7", "group": "H", "length_ang": 1.545, "bond_order": 0.97, "charge": -0.07, "angle_from_the_leaving_atom": 109}, {"atoms": "Ge2–H8", "group": "H", "length_ang": 1.545, "bond_order": 0.97, "charge": -0.07, "angle_from_the_leaving_atom": 109}], "highest_filled_eV": -9.633, "lowest_empty_eV": 1.108}, "etchant_with_its_waters": {"molecules": "F⁻ + 2 H₂O", "highest_filled_eV": -10.877, "imaginary_modes_counted_as_real_per_cm": ["32i"]}}, "mechanism": "direct: no adduct of the new group was found to lie on the path", "lowest_path_found": [{"point": "the reactants' complex", "molecules": "GeSi₂H₈ + F⁻ + 2 H₂O", "free_energy_at_25_C_kJ_per_mol": {"ωB97M-V": 35.0, "PBE0-D3(BJ)": 34.6, "r²SCAN-D4": 34.2, "LC-ωPBE-D3(BJ)": 35.4, "CCSD(T)": 36.3, "ωB97M-V in C-PCM": 42.0}, "energy_without_thermal_terms_by_ωB97M-V_kJ_per_mol": -16.0, "centre": "Ge2", "centre's_charge": 0.05, "centre's_neighbours": [{"atoms": "Ge2–Si3", "group": "SiH₃, which leaves", "length_ang": 2.39, "bond_order": 1.0, "charge": 0.43}, {"atoms": "Ge2–Si1", "group": "SiH₃", "length_ang": 2.391, "bond_order": 1.0, "charge": 0.44, "angle_from_the_leaving_atom": 111}, {"atoms": "Ge2–H10", "group": "H", "length_ang": 1.546, "bond_order": 0.96, "charge": -0.07, "angle_from_the_leaving_atom": 110}, {"atoms": "Ge2–H11", "group": "H", "length_ang": 1.545, "bond_order": 0.97, "charge": -0.07, "angle_from_the_leaving_atom": 110}]}, {"point": "saddle 1", "what": "Between the two ends of its descents, Ge2–F4 forms, Ge2–O5 forms and Ge2–Si3 breaks.", "unstable_mode_per_cm": "73i", "that_mode_mostly_changes": ["Ge2–O5"], "free_energy_at_25_C_kJ_per_mol": {"ωB97M-V": 152.9, "PBE0-D3(BJ)": 159.6, "r²SCAN-D4": 159.0, "LC-ωPBE-D3(BJ)": 172.4, "CCSD(T)": 166.4, "ωB97M-V in C-PCM": 151.1}, "energy_without_thermal_terms_by_ωB97M-V_kJ_per_mol": 107.4, "centre": "Ge2", "centre's_charge": 0.7, "centre's_neighbours": [{"atoms": "Ge2–Si3", "group": "SiH₃, which leaves", "length_ang": 4.007, "bond_order": 0, "charge": -0.28}, {"atoms": "Ge2–Si1", "group": "SiH₃", "length_ang": 2.393, "bond_order": 0.97, "charge": 0.42, "angle_from_the_leaving_atom": 64}, {"atoms": "Ge2–F4", "group": "F", "length_ang": 1.833, "bond_order": 0.56, "charge": -0.62, "hydrogen_bonds_accepted": 0, "angle_from_the_leaving_atom": 140}, {"atoms": "Ge2–O5", "group": "OH₂", "length_ang": 3.32, "bond_order": 0, "charge": -0.79, "hydrogen_bonds_accepted": 1, "angle_from_the_leaving_atom": 53}, {"atoms": "Ge2–H10", "group": "H", "length_ang": 1.538, "bond_order": 0.94, "charge": -0.09, "angle_from_the_leaving_atom": 118}, {"atoms": "Ge2–H11", "group": "H", "length_ang": 1.535, "bond_order": 0.94, "charge": -0.09, "angle_from_the_leaving_atom": 61}], "other_imaginary_modes_counted_as_real_per_cm": ["36i"]}, {"point": "intermediate 1", "what": "an intermediate with the bond broken and a new group on the centre", "molecules": "GeSiH₇OF + SiH₃⁻ + H₂O", "free_energy_at_25_C_kJ_per_mol": {"ωB97M-V": 145.7, "PBE0-D3(BJ)": 156.1, "r²SCAN-D4": 152.5, "LC-ωPBE-D3(BJ)": 168.0, "CCSD(T)": 163.5, "ωB97M-V in C-PCM": 139.4}, "energy_without_thermal_terms_by_ωB97M-V_kJ_per_mol": 96.6, "centre": "Ge2", "centre's_charge": 0.69, "centre's_neighbours": [{"atoms": "Ge2–Si3", "group": "SiH₃, which leaves", "length_ang": 4.266, "bond_order": 0, "charge": -0.3}, {"atoms": "Ge2–Si1", "group": "SiH₃", "length_ang": 2.387, "bond_order": 0.98, "charge": 0.42, "angle_from_the_leaving_atom": 67}, {"atoms": "Ge2–F4", "group": "F", "length_ang": 1.863, "bond_order": 0.5, "charge": -0.65, "hydrogen_bonds_accepted": 0, "angle_from_the_leaving_atom": 96}, {"atoms": "Ge2–O5", "group": "OH₂", "length_ang": 2.536, "bond_order": 0.16, "charge": -0.77, "hydrogen_bonds_accepted": 0, "angle_from_the_leaving_atom": 85}, {"atoms": "Ge2–H10", "group": "H", "length_ang": 1.532, "bond_order": 0.94, "charge": -0.1, "angle_from_the_leaving_atom": 55}, {"atoms": "Ge2–H11", "group": "H", "length_ang": 1.537, "bond_order": 0.94, "charge": -0.1, "angle_from_the_leaving_atom": 164}], "imaginary_modes_counted_as_real_per_cm": ["34i"]}, {"point": "saddle 2", "what": "Between the two ends of its descents, H16 moves from O5 to Si3.", "unstable_mode_per_cm": "1063i", "that_mode_mostly_changes": ["O5–H16", "Si3–H16"], "free_energy_at_25_C_kJ_per_mol": {"ωB97M-V": 152.4, "PBE0-D3(BJ)": 156.0, "r²SCAN-D4": 144.7, "LC-ωPBE-D3(BJ)": 167.8, "CCSD(T)": 172.4, "ωB97M-V in C-PCM": 149.4}, "energy_without_thermal_terms_by_ωB97M-V_kJ_per_mol": 112.9, "centre": "Ge2", "centre's_charge": 0.67, "centre's_neighbours": [{"atoms": "Ge2–Si3", "group": "SiH₃, which leaves", "length_ang": 4.252, "bond_order": 0, "charge": -0.05}, {"atoms": "Ge2–Si1", "group": "SiH₃", "length_ang": 2.39, "bond_order": 0.97, "charge": 0.41, "angle_from_the_leaving_atom": 66}, {"atoms": "Ge2–F4", "group": "F", "length_ang": 2.0, "bond_order": 0.36, "charge": -0.67, "hydrogen_bonds_accepted": 1, "angle_from_the_leaving_atom": 137}, {"atoms": "Ge2–O5", "group": "OH₂", "length_ang": 2.133, "bond_order": 0.36, "charge": -0.79, "hydrogen_bonds_accepted": 0, "angle_from_the_leaving_atom": 44}, {"atoms": "Ge2–H10", "group": "H", "length_ang": 1.534, "bond_order": 0.94, "charge": -0.1, "angle_from_the_leaving_atom": 132}, {"atoms": "Ge2–H11", "group": "H", "length_ang": 1.533, "bond_order": 0.94, "charge": -0.1, "angle_from_the_leaving_atom": 74}], "other_changing_bonds": [{"atoms": "Si3–H16", "length_ang": 1.881, "bond_order": 0.51}, {"atoms": "O5–H16", "length_ang": 1.205, "bond_order": 0.43}]}, {"point": "the products' complex", "molecules": "GeSiH₆OF⁻ + SiH₄ + H₂O", "free_energy_at_25_C_kJ_per_mol": {"ωB97M-V": 38.3, "PBE0-D3(BJ)": 60.5, "r²SCAN-D4": 46.6, "LC-ωPBE-D3(BJ)": 51.5, "CCSD(T)": 55.2, "ωB97M-V in C-PCM": 42.5}, "energy_without_thermal_terms_by_ωB97M-V_kJ_per_mol": -2.3, "centre": "Ge2", "centre's_charge": 0.67, "centre's_neighbours": [{"atoms": "Ge2–Si3", "group": "SiH₄, which leaves", "length_ang": 4.095, "bond_order": 0, "charge": 0.58}, {"atoms": "Ge2–Si1", "group": "SiH₃", "length_ang": 2.381, "bond_order": 0.97, "charge": 0.4}, {"atoms": "Ge2–F4", "group": "F", "length_ang": 2.287, "bond_order": 0.2, "charge": -0.73, "hydrogen_bonds_accepted": 1}, {"atoms": "Ge2–O5", "group": "OH", "length_ang": 1.911, "bond_order": 0.59, "charge": -0.96, "hydrogen_bonds_accepted": 0}, {"atoms": "Ge2–H10", "group": "H", "length_ang": 1.537, "bond_order": 0.93, "charge": -0.11}, {"atoms": "Ge2–H11", "group": "H", "length_ang": 1.541, "bond_order": 0.93, "charge": -0.11}], "imaginary_modes_counted_as_real_per_cm": ["13i"]}], "barrier": {"at_25_C_kJ_per_mol": {"ωB97M-V": 152.9, "PBE0-D3(BJ)": 159.6, "r²SCAN-D4": 159.0, "LC-ωPBE-D3(BJ)": 172.4, "CCSD(T)": 172.4, "ωB97M-V in C-PCM": 151.1}, "range_over_the_methods_kJ_per_mol": 21.3, "that_range_as_percent_of_ωB97M-V's_barrier": 14, "by_ωB97M-V_it_runs": "from the separate reactants to saddle 1", "its_parts_by_ωB97M-V_kJ_per_mol": {"energy_in_a_vacuum": 24.5, "the_continuum": 82.8, "zero_point_energy": -0.3, "thermal_enthalpy": 2.5, "minus_T_times_entropy": 43.3}, "the_same_rise_by_the_structures'_B3LYP-D4_kJ_per_mol": 170.9}, "rates": [{"celsius": 25, "barrier_by_ωB97M-V_kJ_per_mol": 152.9, "log10_of_the_rate_per_second_with_1_mol_per_L_of_etchant": {"ωB97M-V": -14.0, "PBE0-D3(BJ)": -15.2, "r²SCAN-D4": -15.1, "LC-ωPBE-D3(BJ)": -17.4, "CCSD(T)": -17.4, "ωB97M-V in C-PCM": -13.7}, "log10_of_the_dilute_rate_constant_from_the_separate_reactants_by_ωB97M-V_L_per_mol_s": -14.0}, {"celsius": 80, "barrier_by_ωB97M-V_kJ_per_mol": 161.1, "log10_of_the_rate_per_second_with_1_mol_per_L_of_etchant": {"ωB97M-V": -11.0, "PBE0-D3(BJ)": -12.0, "r²SCAN-D4": -11.9, "LC-ωPBE-D3(BJ)": -13.8, "CCSD(T)": -13.9, "ωB97M-V in C-PCM": -10.7}}], "another_path": {"mechanism": "direct: no adduct of the new group was found to lie on the path", "points": ["the reactants' complex", {"point": "saddle 3", "what": "Between the two ends of its descents, Ge2–F4 forms and Ge2–Si3 breaks.", "unstable_mode_per_cm": "132i", "that_mode_mostly_changes": ["Ge2–Si3"], "free_energy_at_25_C_kJ_per_mol": {"ωB97M-V": 149.1, "PBE0-D3(BJ)": 156.6, "r²SCAN-D4": 154.8, "LC-ωPBE-D3(BJ)": 169.2, "CCSD(T)": 163.9, "ωB97M-V in C-PCM": 148.9}, "energy_without_thermal_terms_by_ωB97M-V_kJ_per_mol": 97.5, "centre": "Ge2", "centre's_charge": 0.67, "centre's_neighbours": [{"atoms": "Ge2–Si3", "group": "SiH₃, which leaves", "length_ang": 3.434, "bond_order": 0.09, "charge": -0.29}, {"atoms": "Ge2–Si1", "group": "SiH₃", "length_ang": 2.388, "bond_order": 0.97, "charge": 0.42, "angle_from_the_leaving_atom": 72}, {"atoms": "Ge2–F4", "group": "F", "length_ang": 1.855, "bond_order": 0.53, "charge": -0.61, "hydrogen_bonds_accepted": 1, "angle_from_the_leaving_atom": 159}, {"atoms": "Ge2–H10", "group": "H", "length_ang": 1.53, "bond_order": 0.94, "charge": -0.08, "angle_from_the_leaving_atom": 70}, {"atoms": "Ge2–H11", "group": "H", "length_ang": 1.541, "bond_order": 0.94, "charge": -0.08, "angle_from_the_leaving_atom": 99}]}, {"point": "intermediate 2", "what": "an intermediate with the bond broken and a new group on the centre", "molecules": "GeSiH₅F + SiH₃⁻ + 2 H₂O", "free_energy_at_25_C_kJ_per_mol": {"ωB97M-V": 145.7, "PBE0-D3(BJ)": 153.0, "r²SCAN-D4": 152.2, "LC-ωPBE-D3(BJ)": 166.1, "CCSD(T)": 160.3, "ωB97M-V in C-PCM": 145.4}, "energy_without_thermal_terms_by_ωB97M-V_kJ_per_mol": 100.9, "centre": "Ge2", "centre's_charge": 0.67, "centre's_neighbours": [{"atoms": "Ge2–Si3", "group": "SiH₃, which leaves", "length_ang": 3.618, "bond_order": 0.05, "charge": -0.25}, {"atoms": "Ge2–Si1", "group": "SiH₃", "length_ang": 2.39, "bond_order": 0.97, "charge": 0.43, "angle_from_the_leaving_atom": 80}, {"atoms": "Ge2–F4", "group": "F", "length_ang": 1.848, "bond_order": 0.53, "charge": -0.64, "hydrogen_bonds_accepted": 0, "angle_from_the_leaving_atom": 164}, {"atoms": "Ge2–H10", "group": "H", "length_ang": 1.535, "bond_order": 0.94, "charge": -0.09, "angle_from_the_leaving_atom": 65}, {"atoms": "Ge2–H11", "group": "H", "length_ang": 1.538, "bond_order": 0.94, "charge": -0.09, "angle_from_the_leaving_atom": 92}], "imaginary_modes_counted_as_real_per_cm": ["27i"]}, {"point": "saddle 4", "what": "Between the two ends of its descents, Ge2–O5 forms and H15 moves from O5 to Si3.", "unstable_mode_per_cm": "1092i", "that_mode_mostly_changes": ["O5–H15", "Si3–H15"], "free_energy_at_25_C_kJ_per_mol": {"ωB97M-V": 154.7, "PBE0-D3(BJ)": 157.9, "r²SCAN-D4": 146.5, "LC-ωPBE-D3(BJ)": 171.1, "CCSD(T)": 173.4, "ωB97M-V in C-PCM": 148.5}, "energy_without_thermal_terms_by_ωB97M-V_kJ_per_mol": 118.6, "centre": "Ge2", "centre's_charge": 0.68, "centre's_neighbours": [{"atoms": "Ge2–Si3", "group": "SiH₃, which leaves", "length_ang": 4.338, "bond_order": 0, "charge": -0.03}, {"atoms": "Ge2–Si1", "group": "SiH₃", "length_ang": 2.383, "bond_order": 0.97, "charge": 0.42, "angle_from_the_leaving_atom": 127}, {"atoms": "Ge2–F4", "group": "F", "length_ang": 1.916, "bond_order": 0.44, "charge": -0.69, "hydrogen_bonds_accepted": 0, "angle_from_the_leaving_atom": 136}, {"atoms": "Ge2–O5", "group": "OH₂", "length_ang": 2.273, "bond_order": 0.28, "charge": -0.77, "hydrogen_bonds_accepted": 1, "angle_from_the_leaving_atom": 43}, {"atoms": "Ge2–H10", "group": "H", "length_ang": 1.536, "bond_order": 0.94, "charge": -0.11, "angle_from_the_leaving_atom": 68}, {"atoms": "Ge2–H11", "group": "H", "length_ang": 1.534, "bond_order": 0.94, "charge": -0.11, "angle_from_the_leaving_atom": 63}], "other_changing_bonds": [{"atoms": "Si3–H15", "length_ang": 1.871, "bond_order": 0.52}, {"atoms": "O5–H15", "length_ang": 1.212, "bond_order": 0.42}], "other_imaginary_modes_counted_as_real_per_cm": ["38i"]}, "the products' complex"], "barrier_at_25_C_kJ_per_mol": {"ωB97M-V": 154.7, "PBE0-D3(BJ)": 157.9, "r²SCAN-D4": 154.8, "LC-ωPBE-D3(BJ)": 171.1, "CCSD(T)": 173.4, "ωB97M-V in C-PCM": 148.9}}, "net_reaction": {"about": "That bond's reaction with the neutral reagent, between separate molecules in the continuum with no explicit water, each at 1 mol/L but for water, which is pure. Against eight measured equilibria, ωB97M-V's net reactions are 28 kJ/mol (109%) too favourable for the four in which HF replaces a borate's OH, and 6 (47%) off on average for the rest. Against the NBS tables (Wagman et al., J. Phys. Chem. Ref. Data 11, Suppl. 2, 1982), ωB97M-V in SMD hydrates a lone HF 14 kJ/mol (43%) too weakly, and a water 4 kJ/mol (16%) too strongly, which by itself makes the side with HF too high.", "smiles": "F + [SiH3][GeH2][SiH3] >> [F][GeH2][SiH3] + [SiH4]", "free_energy_at_25_C_kJ_per_mol": {"ωB97M-V": -35.2, "PBE0-D3(BJ)": -17.0, "r²SCAN-D4": -30.0, "LC-ωPBE-D3(BJ)": -25.3, "CCSD(T)": -23.0, "ωB97M-V in C-PCM": -32.1}, "energy_without_thermal_terms_by_ωB97M-V_kJ_per_mol": -26.7}, "other_saddles_or_held_points": {"about": "These are the structures' own B3LYP-D4 energies, with no thermal terms, above the reactants' complex. None is on the paths above.", "list": [{"between": ["the reactants' complex", "the products' complex"], "is_a_saddle": true, "energy_kJ_per_mol": 164.9, "changing_bonds_ang": ["Ge–Si 3.66", "Ge–F 1.83", "Si–H 1.76", "O–H 1.35"]}]}, "starts_in_the_search": 9393, "series": ["Ge–SiH₃, with H or SiH₃ on the centre, in which what changes is the number of SiH₃ groups on the centre", "Ge(SiH₃)–SiH₃, with H or OH on the centre, in which what changes is the number of OH groups on the centre", "Ge(SiH₃)–SiH₃, with H or F on the centre, in which what changes is the number of F groups on the centre", "MH₂ with two M′H₃ groups, one of which leaves, in which what changes is the elements M and M′", "GeH₂(SiH₃)–SiH₃ with each etchant"], "structures_ang": {"the separate cluster": ["Si -1.481 -1.152 -0.720", "Ge -0.502 0.791 0.270", "Si 1.864 0.550 0.514", "H -1.223 -2.344 0.131", "H -2.951 -0.991 -0.875", "H -0.888 -1.396 -2.061", "H -0.806 2.025 -0.609", "H -1.141 1.042 1.655", "H 2.465 1.764 1.126", "H 2.170 -0.618 1.382", "H 2.494 0.328 -0.813"], "the reactants' complex": ["Si -2.315 1.053 -1.468", "Ge -1.211 -0.785 -0.410", "Si -0.764 -0.320 1.892", "F 3.314 0.512 0.733", "O 1.799 1.650 -0.978", "O 2.543 -1.921 0.703", "H -3.637 1.281 -0.829", "H -2.530 0.786 -2.915", "H -1.507 2.292 -1.332", "H 0.108 -1.096 -1.155", "H -2.105 -2.041 -0.518", "H -2.019 0.119 2.559", "H 0.238 0.769 2.014", "H -0.255 -1.523 2.598", "H 2.396 1.198 -0.303", "H 1.301 0.926 -1.385", "H 1.802 -1.940 0.080", "H 2.841 -0.959 0.714"], "saddle 1": ["Si -0.404 0.768 1.765", "Ge 1.764 0.922 0.762", "Si -0.276 -2.437 -0.021", "F 2.774 1.682 2.089", "O 0.192 0.153 -2.059", "O -1.915 1.927 -2.089", "H -1.477 0.947 0.762", "H -0.482 1.888 2.745", "H -0.564 -0.510 2.495", "H 1.916 1.948 -0.373", "H 2.545 -0.369 0.481", "H -1.585 -2.703 0.719", "H -0.227 -3.758 -0.791", "H 0.669 -2.842 1.106", "H 0.038 -0.624 -1.434", "H 0.399 -0.256 -2.914", "H -1.173 1.275 -2.076", "H -2.195 1.989 -1.164"], "intermediate 1": ["Si -0.072 0.722 -1.888", "Ge 1.877 0.277 -0.584", "Si -1.531 1.228 1.800", "F 2.648 1.971 -0.501", "O 0.939 -2.079 -0.569", "O -1.122 -2.022 1.187", "H -0.220 2.183 -2.108", "H -1.290 0.186 -1.239", "H 0.096 0.060 -3.210", "H 1.760 0.002 0.918", "H 3.037 -0.459 -1.271", "H -1.413 2.043 3.090", "H -2.794 1.916 1.277", "H -0.538 2.053 0.979", "H 0.163 -2.099 0.053", "H 0.618 -2.460 -1.401", "H -1.264 -1.055 1.448", "H -0.896 -2.468 2.019"], "saddle 2": ["Si -1.269 -0.016 -0.343", "Ge 0.987 0.728 -0.598", "Si 0.397 -1.836 2.742", "F 0.377 2.540 -1.188", "O 1.790 -1.127 0.083", "O -1.112 2.726 -3.373", "H -1.378 -1.475 -0.598", "H -1.739 0.259 1.040", "H -2.161 0.700 -1.292", "H 1.741 0.522 -1.919", "H 1.747 1.371 0.568", "H 1.134 -2.681 3.762", "H -0.919 -2.581 2.667", "H -0.004 -0.656 3.602", "H 1.592 -1.857 -0.528", "H 1.263 -1.442 1.119", "H -1.885 2.172 -3.188", "H -0.561 2.654 -2.555"], "the products' complex": ["Si 1.973 0.269 0.478", "Ge 0.307 1.506 -0.688", "Si -1.995 -1.082 1.496", "F 1.155 0.132 -2.308", "O -0.473 2.609 0.664", "O 0.043 -2.177 -2.341", "H 1.679 -1.186 0.427", "H 3.312 0.501 -0.125", "H 2.059 0.659 1.915", "H -1.014 0.810 -1.051", "H 0.765 2.600 -1.673", "H -1.632 -1.899 0.313", "H -2.574 -1.963 2.541", "H -2.991 -0.055 1.106", "H 0.198 3.176 1.073", "H -0.780 -0.421 2.030", "H 0.473 -1.270 -2.313", "H -0.505 -2.212 -1.543"], "saddle 3": ["Si 1.039 1.626 -0.191", "Ge -0.969 0.698 -1.089", "Si -0.959 0.145 2.300", "F -0.520 0.484 -2.877", "O 0.917 -2.090 0.463", "O 1.387 -1.718 -2.306", "H 2.026 0.585 0.167", "H 1.623 2.478 -1.268", "H 0.738 2.502 0.965", "H -1.424 -0.731 -0.785", "H -2.160 1.673 -1.162", "H -0.500 1.081 3.413", "H -1.942 -0.688 3.119", "H -2.005 1.091 1.700", "H 0.417 -1.397 0.979", "H 0.390 -2.896 0.579", "H 1.167 -1.797 -1.351", "H 0.775 -1.046 -2.654"], "intermediate 2": ["Si -0.116 -1.990 -0.694", "Ge 1.728 -0.492 -0.439", "Si -0.229 0.398 2.471", "F 2.526 -0.510 -2.105", "O -1.983 1.824 -0.004", "O -0.995 1.064 -2.476", "H -1.382 -1.348 -0.273", "H -0.219 -2.415 -2.114", "H 0.131 -3.187 0.149", "H 1.445 1.010 -0.291", "H 2.906 -0.972 0.425", "H 0.871 1.025 3.328", "H -0.639 -0.678 3.478", "H 0.729 -0.529 1.686", "H -1.504 1.447 0.793", "H -1.934 2.785 0.119", "H -1.293 1.335 -1.575", "H -0.042 1.232 -2.479"], "saddle 4": ["Si -1.578 -0.696 2.255", "Ge -0.935 -1.374 0.062", "Si 2.215 0.353 -2.371", "F -2.274 -2.722 -0.180", "O 0.615 0.276 0.262", "O -0.537 2.745 0.459", "H -2.601 -1.609 2.828", "H -2.144 0.677 2.207", "H -0.393 -0.687 3.152", "H 0.243 -2.337 -0.144", "H -1.371 -0.555 -1.161", "H 3.610 -0.237 -2.375", "H 2.486 1.696 -3.016", "H 1.602 -0.392 -3.540", "H 1.263 0.318 -0.761", "H 1.273 0.091 0.953", "H -1.357 2.602 0.955", "H -0.116 1.849 0.416"]}, "run_times": ["search by a learned potential (OrbMol-v2) plus a model of solvation, 2 runs (11 to 18 atoms): 19 to 1,059 s each on 16 vCPUs (AMD EPYC).", "convergence of saddles, with the descents to their ends, by B3LYP-D4 in C-PCM water, in PySCF, 6 runs (18 atoms): 326 to 1,250 s each on 8 vCPUs (AMD EPYC, Intel Xeon).", "relaxation of the lowest candidates by B3LYP-D4 in C-PCM water, in PySCF, 5 runs (18 atoms): 88 to 294 s each on 8 vCPUs (AMD EPYC, Intel Xeon).", "vibrations by B3LYP-D4 in C-PCM water, in PySCF, 8 runs (18 atoms): 221 to 447 s each on 16 vCPUs (AMD EPYC, Intel Xeon).", "def2-TZVPD single points in PySCF, in four functionals in SMD water, and in ωB97M-V also in C-PCM and a vacuum, 15 runs (2 to 18 atoms): 11 to 385 s each on 4 vCPUs (AMD EPYC, Intel Xeon).", "relaxation of the lowest candidates by B3LYP-D4 in C-PCM water, in PySCF, 5 runs (2 to 11 atoms): 12 to 65 s each on 4 vCPUs (AMD EPYC, Intel Xeon).", "vibrations by B3LYP-D4 in C-PCM water, in PySCF, 5 runs (2 to 11 atoms): 7 to 152 s each on 4 vCPUs (AMD EPYC, Intel Xeon).", "search by a learned potential (OrbMol-v2) plus a model of solvation, 4 runs (2 to 8 atoms): 11 to 398 s each on 4 vCPUs (AMD EPYC)."]}